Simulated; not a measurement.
{"formula": "HfPt5Zn2", "space_group": "I4/mmm", "property": "relaxed structure and formation energy", "method": {"name": "r²SCAN", "program": "our DFT code", "known_error": "On alloys and other crystals with few anions or none in our tests, it missed measured formation enthalpies by 0.05 eV per atom and volumes by 1.5% on average. Its competing phases and elements may have used any of our builds. Put on one zero, their energies agreed within 0.13 meV per atom in nine of ten, but about one magnetic run in fifty ended in another state."}, "notes": ["A learned potential took the relaxation's first steps, and DFT finished it. No distortion of lower symmetry was looked for, except any that an order of spins or orbitals brings, so the crystal may be unstable against one.", "The values with spin–orbit coupling rest on a further run, with no atom moved. All the others leave it out. In our tests on six compounds, our DFT code and VASP differed by 0.01 eV per atom on average in the coupling's effect on the formation energy.", "The hull is built from a list of measured and predicted phases of these elements, in the same method. Most of those were relaxed by a learned potential and then loosely by DFT, which in a few left the potential's cell as it was.", "In our tests the cohesive energies of 22 transition metals missed by 0.4 eV per atom on average, and a compound carries its elements' errors in proportion.", "The states at the Fermi level are averaged over about 0.1 eV.", "A label such as Pt1 counts that element's sites, in the structure's order.", "The formation energy is relative to hcp Hf, fcc Pt and hcp Zn.", "Our list of phases has no other structure of this formula, so none was compared."], "values": {"formation_energy_eV_per_atom": -0.859, "energy_above_hull_meV_per_atom": 32, "cohesive_energy_eV_per_atom": 5.57, "band_gap_eV": 0.0, "states_at_fermi_level_per_eV_per_atom": 0.34, "unenhanced_sommerfeld_coefficient_mJ_per_K2_per_mol_of_atoms": 0.8, "density_g_per_cm3": 17.59, "volume_Å3_per_atom": 15.16, "magnetic_order": "none", "formation_energy_with_spin_orbit_eV_per_atom": -0.829, "band_gap_with_spin_orbit_eV": 0.0, "states_at_fermi_level_with_spin_orbit_per_eV_per_atom": 0.36, "dimensions_of_bonding": 3, "is_polar": false, "nearest_neighbours_Å": {"Pt–Zn": 2.63, "Hf–Pt": 2.84, "Pt–Pt": 2.84}, "neighbours": {"Hf": "12 Pt (8 at 2.84 and 4 at 2.85 Å) [cuboctahedron]", "Pt1": "8 Pt at 2.84 Å and 4 Hf at 2.85 Å [cuboctahedron]", "Pt2": "4 Zn (2 at 2.63 and 2 at 2.69 Å), 2 Hf at 2.84 Å and 6 Pt (2 at 2.84 and 4 at 2.85 Å) [cuboctahedron]", "Zn": "8 Pt (4 at 2.63 and 4 at 2.69 Å) and 4 Zn at 2.85 Å [cuboctahedron]"}, "shortest_distances_of_other_pairs_Å": {"Hf–Zn": 3.79}, "lowest_mixture_of_other_formulas": [{"formula": "HfPt3", "space_group": "P6_3/mmc", "share_of_atoms": 0.5, "formation_energy_eV_per_atom": -1.15, "structure_is_from": "the Materials Project"}, {"formula": "PtZn", "space_group": "P4/mmm", "share_of_atoms": 0.5, "formation_energy_eV_per_atom": -0.632, "structure_is_from": "the Materials Project"}], "energy_above_that_mixture_meV_per_atom": 32}, "structure": {"cell": {"a": 4.027, "c": 14.951}, "sites": [["Hf", "2a", 0, 0, 0], ["Pt", "2b", 0, 0, 0.5], ["Pt", "8g", 0, 0.5, 0.1337], ["Zn", "4e", 0, 0, 0.2534]], "relaxed_in": "r²SCAN", "before_relaxation": {"source": "a calculated one, made by putting other elements into a structure from the Materials Project or the Crystallography Open Database and relaxing it with the learned potential PET-OMat", "space_group": "I4/mmm", "cell": {"a": 4.041, "c": 15.202}, "sites": [["Hf", "2a", 0, 0, 0], ["Pt", "2b", 0, 0, 0.5], ["Pt", "8g", 0, 0.5, 0.1318], ["Zn", "4e", 0, 0, 0.2526]]}}, "notes_on_the_results": {"notes": ["No lower state came from starting with parallel spins."]}, "run_times": {"relaxation_and_ground_state": ["Our DFT code, r²SCAN single point, 5 runs (8 atoms): from 8 s (243 k-points, light settings) to 17 s (800 k-points) on 4 vCPUs (AMD EPYC), summing to 57 s.", "Our DFT code, r²SCAN relaxation (8 atoms, 400 k-points, 5 steps): 22 s on 4 vCPUs (AMD EPYC).", "Our DFT code, r²SCAN single point with band energies (8 atoms, 400 k-points, bands at 172 k-points): 23 s on 4 vCPUs (AMD EPYC).", "Our DFT code, r²SCAN single point with density of states (8 atoms, 147 k-points, 1,176-point k-mesh for the density of states): 17 s on 4 vCPUs (AMD EPYC).", "Our DFT code, r²SCAN+SOC single point with density of states (8 atoms, 147 k-points, 1,176-point k-mesh for the density of states): 16 s on 16 vCPUs (AMD EPYC).", "Together these used 12 vCPU-minutes."]}}